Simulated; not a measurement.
{"formula": "MgPd3Au", "space_group": "C2/c", "property": "Bader charges", "method": {"name": "r²SCAN, with Bader's analysis of the density", "program": "our DFT code", "known_error": "In our tests on over 100 crystals, our DFT code's and VASP's mean charges of an element differed by 0.01 e in the median, and by about 0.3 e at most, in perchlorates, where our DFT code's match a calculation with all the electrons."}, "notes": ["Sites are numbered by element in the order of the structure's list, and are given only where an element's atoms differ by 0.05 e or more.", "A Bader charge is not an oxidation state: in a salt it's usually smaller, and in an alloy it also counts how the atoms share the space.", "Our own script averages the atoms' charges, and gives any maximum of the density on a bond between two like atoms of a non-metal or metalloid to those atoms.", "Electrons between the atoms, as in an electride, count as an atom's unless the density has a maximum there.", "The values leave out spin–orbit coupling."], "values": {"mean_charges_e": {"Mg": 1.62, "Pd": -0.37, "Au": -0.52}, "charges_of_unlike_sites_e": {"Pd1": -0.26, "Pd2": -0.45, "Pd3": -0.39}, "mean_basin_volumes_Å3": {"Mg": 5.5, "Pd": 17.7, "Au": 19.7}}, "structure": {"cell": {"a": 4.806, "b": 14.185, "c": 4.815, "beta": 107.31}, "sites": [["Mg", "4e", 0, 0.1481, 0.25], ["Pd", "4e", 0, 0.5495, 0.25], ["Pd", "4e", 0, 0.7482, 0.25], ["Pd", "4e", 0, 0.9479, 0.25], ["Au", "4e", 0, 0.3507, 0.25]], "relaxed_in": "r²SCAN", "starting_structure": "a calculated one from the Alexandria database"}, "ground_state": {"method": "r²SCAN", "program": "our DFT code", "energy_above_hull_meV_per_atom": 10, "magnetic_order": "none"}, "run_times": {"this_property": ["Our DFT code, r²SCAN single point with Bader charges (10 atoms, 600 k-points): 16 s on 16 vCPUs (AMD EPYC)."]}}